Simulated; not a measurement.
{"formula": "K5Co2O4", "space_group": "P-1", "property": "magnetic ordering temperature, exchange couplings and magnons", "method": {"name": "r²SCAN linear response, with a classical Monte Carlo", "program": "The DFT code and UppASD 6.0.2", "known_error": "On insulators it came within a fifth of the measured ordering temperature for 10 of 16 in our first test, but within a quarter for only 3 of 11 in a second, where it gave 0.5 to 5 times the measured one."}, "notes": ["The spins are turned slightly, with all the electrons free to relax, and the energy is mapped on E = −Σ J e·e over pairs of unit vectors, so a positive J favours parallel spins.", "The response is on a k-mesh of 64 points, with 232 empty bands and a smearing of 0.05 eV.", "The Curie–Weiss temperature is much rougher than an ordering temperature, and can have the wrong sign where couplings compete.", "A coupling's neighbours are the number of such pairs that an atom of its first site has, on average.", "An element's sites are numbered as they come in the structure.", "The remaining notes are on the crystal's structure and ground state.", "r²SCAN can choose the wrong magnetic order, or give one to a crystal that really has none.", "r²SCAN puts the magnetic metals Cr, Fe and Co too low in energy beside many of their compounds, so this crystal's energy above the hull may be too high."], "caution": "The crystal's structure or ground state is in some doubt; see the notes after the results.", "structure": {"cell": {"a": 6.636, "b": 8.851, "c": 9.191, "alpha": 61.67, "beta": 89.86, "gamma": 71.73}, "sites": [["K", "2i", 0.0998, 0.0637, 0.2208], ["K", "2i", 0.1044, 0.6654, 0.2208], ["K", "2i", 0.2658, 0.4517, 0.9756], ["K", "2i", 0.374, 0.3381, 0.6157], ["K", "2i", 0.3874, 0.848, 0.6374], ["Co", "2i", 0.0166, 0.7106, 0.5753], ["Co", "2i", 0.3851, 0.9244, 0.9679], ["O", "2i", 0.1861, 0.3053, 0.3005], ["O", "2i", 0.2383, 0.7117, 0.4703], ["O", "2i", 0.3122, 0.758, 0.9531], ["O", "2i", 0.3056, 0.1516, 0.9453]], "relaxed_in": "r²SCAN", "starting_structure": "a guess, made by putting other elements into another crystal's structure, and relaxing or resizing it with learned potentials"}, "values": {"neel_temperature_K": null, "mean_field_temperature_K": null, "curie_weiss_temperature_K": -356, "model_keeps_the_order": true, "magnon_bandwidth_meV": null, "mean_spins_with_what_they_induce_μB": {"Co1": 2.01, "Co2": 2.8}, "chief_couplings": [{"pair": "Co2–Co2", "distance_Å": 2.55, "neighbours": 1, "spins": "opposed", "J_meV": -137.4}, {"pair": "Co1–Co1", "distance_Å": 4.56, "neighbours": 1, "spins": "opposed", "J_meV": -1.2}, {"pair": "Co1–Co1", "distance_Å": 4.61, "neighbours": 1, "spins": "opposed", "J_meV": -0.9}, {"pair": "Co1–Co2", "distance_Å": 4.67, "neighbours": 1, "spins": "opposed", "J_meV": -1.2}, {"pair": "Co1–Co2", "distance_Å": 5.79, "neighbours": 1, "spins": "parallel", "J_meV": 0.15}]}, "ground_state": {"method": "r²SCAN", "program": "dft", "energy_above_hull_meV_per_atom": 3, "magnetic_order": "antiferromagnetic"}, "notes_on_the_results": {"notes": ["In this calculation it is an insulator. The moments on O1 (0.14 μB), O2 (0.14 μB) and O3 (0.23 μB) count as induced, and not as spins.", "All of one atom's couplings add up to: Co1 +3.78, Co2 +139 meV. In such a sum each counts as positive where it favours this order. The model fades them out between 7 and 14 Å, and each sum is of the faded ones, though the chief couplings are given whole. In the model, parallel spins lie 71 meV per spin above this order, with the structure held.", "In the model this order is stable against every small turn, so no spiral, canting or other order lies lower.", "In a classical Monte Carlo (UppASD) it is disordered even at a twenty-fifth of the 533 K of mean field, so no ordering temperature or magnons are given. Its couplings of over a twentieth of the strongest join the spins only into small groups.", "With the same couplings, quantum spins that all had one S would have mean-field and Curie–Weiss temperatures (S + 1)/S times as large as these classical ones. But the model's moments differ in size, and if the real spins do too, no such factor holds.", "The remaining notes are on the crystal's structure and ground state.", "Without a U, the gap in r²SCAN of a compound with moments on an open d shell can be several times too narrow."]}, "run_times": {"this_property": ["r²SCAN single point (22 atoms, 36 k-points, spin-polarised, light settings): 36 s on 16 vCPUs (Intel Xeon).", "r²SCAN single point with exchange couplings (22 atoms, 64 k-points, spin-polarised): 14 min on 32 vCPUs (Intel Xeon).", "UppASD, classical Heisenberg Monte Carlo temperature scan with the model's ground state and spin waves (4 spins and 206 couplings per cell, supercells of some thousands of spins): 5 s on 16 vCPUs (Intel Xeon).", "Together these used 7.4 vCPU-hours."]}}